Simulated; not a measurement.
{"formula": "TlTaS3", "space_group": "Pnma", "property": "each d shell's own U and V, and the gap and moments with them", "method": {"name": "linear response for U and V in r²SCAN, starting from the crystal as relaxed in r²SCAN", "program": "dft", "settings": {"element": "Ta"}, "run_in": "r²SCAN+U+V", "as_run": ["The DFT code calculated U and V by linear response in r²SCAN, without spin and with no atom moved, and repeated that until they were self-consistent."], "by_quantity": ["band gap: r²SCAN with its own U and V"], "in_general": "U, the repulsion within a d shell, and V, that with the ligands' p shells, come from their occupations' response to shifted levels, self-consistently in r²SCAN, on the ground state's structure and magnetic order. A U belongs to its functional and orbitals, here the 2+ ions'. Gaps missed measured ones by 0.4 eV on average in chlorides, bromides and chalcogenides, and 1 in oxides. MnF₂'s is over 3 eV too narrow. The DFT code calculates the states, their responses and each U and V. Our own scripts take means, gaps and orbitals' shares from its outputs, and the middle of any V that it gives only as a range.", "caveats": ["U and V are calculated, but the orbitals on which they act were chosen here partly for giving gaps nearer to some measured ones, perhaps including this crystal's."]}, "notes": ["The DFT code calculated U and V by linear response in r²SCAN, without spin and with no atom moved, and repeated that until they were self-consistent."], "values": {"mean_U_by_linear_response_in_r²SCAN_in_eV": 3.17, "mean_V_to_the_ligands_by_linear_response_in_r²SCAN_in_eV": 0.44, "band_gap_by_r²SCAN+U+V_in_eV": 1.29, "band_gap_by_r²SCAN+U_with_its_own_U_and_no_V_in_eV": 1.12, "largest_moment_of_an_atom_by_r²SCAN+U+V_in_μB": 0}, "structure": {"cell": {"a": 9.34, "b": 3.519, "c": 14.456}, "sites": [["Tl", "4c", 0.0253, 0.25, 0.1726], ["Ta", "4c", 0.3389, 0.25, 0.9305], ["S", "4c", 0.2461, 0.25, 0.7875], ["S", "4c", 0.3082, 0.25, 0.5], ["S", "4c", 0.479, 0.25, 0.0982]], "relaxed_in": "r²SCAN", "starting_structure": "a measured one from the Crystallography Open Database"}, "notes_on_the_results": {"notes": ["U: Ta 3.17 eV. V: Ta–S 0.46 eV at 2.24 Å and 0.43 eV at 2.75 Å, with 0.40 to 0.47 eV at lengths between.", "Raising the d levels of one Ta atom drives electrons out of its shell at 0.613 per eV with the potential held, and at 0.216 once the other electrons have responded. U is roughly the difference of those two rates' reciprocals.", "Occupations of the natural d orbitals, out of 1: Ta, 3.08 electrons, 0.41 × 2, 0.29, 0.26, 0.17 of each spin.", "Band gap: U and V give 1.29 eV, the same U alone gives 1.12 eV, and plain r²SCAN gives 0.72 eV.", "Within 0.3 eV of the k-mesh's band edges, the valence band is 79% S p, 5% Ta d and 16% other orbitals, and the conduction band 75% Ta d and 13% S p. Here d is counted on the 2+ ions' orbitals, and the other orbitals are all the rest, such as s bands and the other cations' empty shells."]}, "run_times": {"this_calculation": ["r²SCAN+U+V self-consistent Hubbard parameters by DFPT with ground states and bands (20 atoms, 6 k-points, 6-point q-mesh): 7.2 min on 16 vCPUs (AMD EPYC)."]}}